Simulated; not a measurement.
{"formula": "CaEuFeSbO6", "space_group": "Pm", "property": "Mössbauer parameters", "of": {"nucleus": "151Eu"}, "method": {"name": "r²SCAN", "program": "dft", "known_error": "In our tests its isomer shifts missed 26 measured ones by 1.3 mm/s on average, of a range of 14."}, "notes": ["The parameters are for atoms at rest. Velocities are for the γ ray of 21.54 keV. They are calculated without the U, on the structure and in the magnetic order that r²SCAN+U gave. The coupling is eQVzz, for the ground level's tabulated quadrupole moment Q of +903 mb (Stone, IAEA, INDC(NDS)-0833, 2021). A site's number counts its element's sites in the structure's order.", "The isomer shift is against EuF₃, from the density at the nucleus by a straight line that is fitted to the measured shifts of 26 sites. It spreads the shifts of Eu(II) about half as widely again as they are measured. For Eu(III) it has held only in oxides and a fluoride. Beside Cl and Br, r²SCAN left that ion partly divalent, and its shift 4 mm/s too low. We haven't compared this nucleus's calculated couplings with measured ones.", "Spin–orbit coupling is left out, which can move the gradients at and beside Eu and Sb. In our tests it moved some heavy elements' by next to nothing, and Bi's in Bi₂Se₃ by over half.", "The gradients are those of the magnetic state, whose order, uneven filling of the orbitals or slight distortion can give a site a gradient or an asymmetry that the structure's symmetry forbids.", "In a metal, Eu that is really trivalent or of intermediate valence can come out too nearly divalent, with a shift that is several mm/s too low.", "The remaining notes are on the crystal's structure and ground state.", "r²SCAN puts Eu's filled 4f levels too high, which narrows the gap of a compound of divalent Eu or closes it, and its volume can be 5% too small. It also binds trivalent Eu too weakly, by about 0.6 eV for each Eu atom beyond its usual error, in our test against measurement.", "r²SCAN+U can choose the wrong magnetic order, or give one to a crystal that really has none.", "With a U, an order of the d orbitals can distort a crystal far more than it really does."], "caution": "The crystal's structure or ground state is in some doubt; see the notes after the results.", "structure": {"cell": {"a": 5.561, "b": 5.581, "c": 7.877, "beta": 90.22}, "sites": [["Ca", "1a", 0, 0, 0], ["Ca", "1b", 0.499, 0.5, 0.493], ["Eu", "1a", 0.0321, 0, 0.4953], ["Eu", "1b", 0.5333, 0.5, 0.0016], ["Fe", "1a", 0.5184, 0, 0.7469], ["Fe", "1b", 0.0179, 0.5, 0.2459], ["Sb", "1a", 0.5181, 0, 0.2466], ["Sb", "1b", 0.0183, 0.5, 0.7465], ["O", "1a", 0.4215, 0, 0.999], ["O", "1a", 0.6077, 0, 0.4957], ["O", "1b", 0.1124, 0.5, 0.9854], ["O", "1b", 0.9177, 0.5, 0.5089], ["O", "2c", 0.269, 0.2536, 0.6934], ["O", "2c", 0.2786, 0.2464, 0.2987], ["O", "2c", 0.7641, 0.2411, 0.1958], ["O", "2c", 0.7746, 0.248, 0.8013]], "relaxed_in": "r²SCAN+U (U = 2.5 eV on Fe)", "starting_structure": "a calculated one from the Alexandria database"}, "values": {"sites": {"Eu1": {"isomer_shift_mm_per_s": -8.0, "quadrupole_coupling_mm_per_s": null}, "Eu2": {"isomer_shift_mm_per_s": -7.5, "quadrupole_coupling_mm_per_s": null}}, "mean_isomer_shift_mm_per_s": -7.7}, "ground_state": {"method": "r²SCAN+U", "program": "dft", "energy_above_hull_meV_per_atom": 29, "magnetic_order": "ferrimagnetic"}, "notes_on_the_results": {"notes": ["At Eu1 the quadrupole coupling comes out as 15.37 mm/s in size. That isn't given as a value, since a coarser mesh of k-points changes it by 5.49 mm/s.", "At Eu2 the calculation gives a quadrupole coupling eQVzz of −9.64 mm/s, from Vzz = −7.67 along a (towards a neighbouring O) and η = 0.70, with Vzz in 10²¹ V/m².", "No quadrupole coupling is given as a value, since the f shell isn't half full, and this calculation can't be relied on for which of its orbitals are filled.", "No hyperfine field is given, since in our tests at Eu and Gd its contact part was 3 to 8 times the whole measured field.", "The remaining notes are on the crystal's structure and ground state.", "The crystal's relaxation began in space group F-43m with 10 atoms in the primitive cell, and didn't keep that symmetry.", "Its Eu has a moment of about 6 μB, which marks it as trivalent, or nearly so. The real trivalent ion has no moment in its ground state, since its orbital moment, which is left out here, cancels its spin. r²SCAN+U also puts its one empty majority-spin 4f level at or just above the Fermi level, which closes any real gap or makes it far too narrow.", "The electrons with a U may settle in several states, and this is the lowest that a search found in this cell.", "The crystal comes out as a metal with its U, which suits insulators: a U favours moments, and an order of charges or orbitals that would open a gap can be missed."]}, "run_times": {"this_property": ["r²SCAN single point (20 atoms, 36 k-points, spin-polarised): 16 min on 4 vCPUs (Intel Xeon).", "r²SCAN single point (20 atoms, 378 k-points, spin-polarised): 8.8 min on 16 vCPUs (Intel Xeon).", "r²SCAN single point with electric field gradients, with its SCF unconverged (20 atoms, 768 k-points, spin-polarised): 32 min on 16 vCPUs (Intel Xeon).", "r²SCAN single point with electric field gradients, 2 runs (20 atoms, spin-polarised): 9.6 min (768 k-points) and 11 min (378 k-points) on 16 vCPUs.", "Together these used 17 vCPU-hours."]}}